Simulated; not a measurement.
{"formula": "Sr2AuIn8", "space_group": "P4/mmm", "property": "relaxed structure and formation energy", "method": {"name": "r²SCAN", "program": "dft", "known_error": "On alloys and other crystals with few anions or none in our tests, it missed measured formation enthalpies by 0.05 eV per atom and volumes by 1.5% on average. Its competing phases and elements may have used any of our builds. Put on one zero, their energies agreed within 0.13 meV per atom in nine of ten, but about one magnetic run in fifty ended in another state."}, "notes": ["A learned potential took the relaxation's first steps, and DFT finished it. No distortion of lower symmetry was looked for, except any that an order of spins or orbitals brings, so the crystal may be unstable against one.", "The values with spin–orbit coupling rest on a further run, with no atom moved. All the others leave it out.", "The hull is built from a list of measured and predicted phases of these elements, in the same method. Most of those were relaxed by a learned potential and then loosely by DFT, which in a few left the potential's cell as it was.", "In our tests the cohesive energies of 22 transition metals missed by 0.4 eV per atom on average, and a compound carries its elements' errors in proportion.", "The states at the Fermi level are averaged over about 0.1 eV.", "A label such as In1 counts that element's sites, in the structure's order.", "The formation energy is relative to fcc Sr (ferromagnetic in r²SCAN, unlike the real metal; the moments lower that metal by about 8 meV per Sr atom), fcc Au and tetragonal In.", "Our list of phases has no other structure of this formula, so none was compared."], "structure": {"cell": {"a": 4.863, "c": 12.443}, "sites": [["Sr", "2g", 0, 0, 0.3092], ["Au", "1a", 0, 0, 0], ["In", "2e", 0, 0.5, 0.5], ["In", "2h", 0.5, 0.5, 0.2996], ["In", "4i", 0, 0.5, 0.1251]], "relaxed_in": "r²SCAN", "before_relaxation": {"source": "a calculated one from the Alexandria database", "space_group": "P4/mmm", "cell": {"a": 4.945, "c": 12.399}, "sites": [["Sr", "2g", 0, 0, 0.3098], ["Au", "1a", 0, 0, 0], ["In", "2e", 0, 0.5, 0.5], ["In", "2h", 0.5, 0.5, 0.2988], ["In", "4i", 0, 0.5, 0.1263]]}}, "values": {"formation_energy_eV_per_atom": -0.366, "energy_above_hull_meV_per_atom": 82, "cohesive_energy_eV_per_atom": 2.75, "band_gap_eV": 0.0, "states_at_fermi_level_per_eV_per_atom": 0.48, "unenhanced_sommerfeld_coefficient_mJ_per_K2_per_mol_of_atoms": 1.13, "density_g_per_cm3": 7.28, "volume_Å3_per_atom": 26.75, "magnetic_order": "none", "formation_energy_with_spin_orbit_eV_per_atom": -0.373, "band_gap_with_spin_orbit_eV": 0.0, "states_at_fermi_level_with_spin_orbit_per_eV_per_atom": 0.48, "dimensions_of_bonding": 3, "is_polar": false, "nearest_neighbours_Å": {"Au–In": 2.89, "In–In": 3.11, "Sr–In": 3.34}, "neighbours": {"Sr": "12 In (4 at 3.34, 4 at 3.40 and 4 at 3.44 Å)", "Au": "8 In at 2.89 Å [cube]", "In1": "4 Sr at 3.40 Å and 8 In (4 at 3.44 and 4 at 3.48 Å) [cuboctahedron]", "In2": "8 In (4 at 3.26 and 4 at 3.48 Å) and 4 Sr at 3.44 Å [cuboctahedron]", "In3": "2 Au at 2.89 Å, 7 In (1 at 3.11, 2 at 3.26 and 4 at 3.44 Å) and 2 Sr at 3.34 Å"}, "shortest_distances_of_other_pairs_Å": {"Sr–Au": 3.85}, "lowest_mixture_of_other_formulas": [{"formula": "Sr2AuIn7", "space_group": "P4mm", "share_of_atoms": 0.606, "formation_energy_eV_per_atom": -0.49, "structure_is_by_analogy": true}, {"formula": "SrIn4", "space_group": "I4/mmm", "share_of_atoms": 0.303, "formation_energy_eV_per_atom": -0.407, "structure_is_from": "the Materials Project"}, {"formula": "AuIn2", "space_group": "Fm-3m", "share_of_atoms": 0.091, "formation_energy_eV_per_atom": -0.312, "structure_is_from": "the Materials Project"}], "energy_above_that_mixture_meV_per_atom": 82}, "notes_on_the_results": {"notes": ["No lower state came from starting with parallel or opposed spins."]}, "run_times": {"relaxation_and_ground_state": ["The learned potential PET-MAD, first guess at the structure, which DFT may not use (11 atoms): 15 s on 4 vCPUs (AMD EPYC).", "r²SCAN single point, 7 runs (11 atoms): from 8 s (100 k-points, light settings) to 24 s (100 k-points, spin-polarised, light settings) on 4 vCPUs (Intel Xeon), summing to 1.9 min.", "r²SCAN single point, 2 runs (22 atoms, spin-polarised, light settings): 15 s (50 k-points) and 21 s (75 k-points) on 16 vCPUs (Intel Xeon).", "r²SCAN relaxation (11 atoms, 128 k-points, 4 steps): 10 s on 16 vCPUs (Intel Xeon).", "r²SCAN single point with band energies (11 atoms, 144 k-points, bands at 102 k-points): 15 s on 16 vCPUs (Intel Xeon).", "r²SCAN single point with density of states (11 atoms, 72 k-points, 576-point k-mesh for the density of states): 31 s on 4 vCPUs (Intel Xeon).", "r²SCAN+SOC single point with density of states (11 atoms, 72 k-points, 576-point k-mesh for the density of states): 22 s on 16 vCPUs (Intel Xeon).", "Together these used 33 vCPU-minutes."]}}